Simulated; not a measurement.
{"formula": "TbErAg2Se4", "space_group": "Cmm2", "property": "effective masses", "method": {"name": "r²SCAN without spin–orbit coupling or phonons, as the bare bands' conductivity masses, averaged over each edge's carriers at 300 K", "program": "Our DFT code and BoltzTraP2 26.3.1", "known_error": "We have no test with 4f electrons in the core, and in our tests against HSE06 with spin–orbit coupling, r²SCAN's mean masses were 8% off for the electrons of 12 semiconductors and 13% off for the holes of nine, which were mostly too light."}, "notes": ["A carrier's mass is the harmonic mean over directions.", "The distance to the next band is the least at one k-point, among the states within 0.1 eV of the edge.", "Real 4f levels, which are left out, can lie within the gap, and then take the place of a band edge.", "The remaining notes are on the crystal's structure and ground state.", "Tb and Er are calculated as trivalent, with their 4f electrons held in the core, so those moments and levels are left out. Their PAW files are pslibrary's, regenerated with an added f projector that was set by agreement with VASP.", "r²SCAN puts Cu's and Ag's filled d levels too high, so such a compound's gap is typically 0.6 to 1.1 eV too narrow, and can close."], "values": {"electron_mass_mₑ": 0.45, "electron_masses_by_direction_mₑ": {"along a": 0.4, "along c": 0.43, "along b": 0.57}, "electron_density_of_states_mass_mₑ": 0.44, "effective_density_of_conduction_states_at_300_K_per_cm3": 7.4e+18, "conduction_bottom_at": "Γ", "distance_to_the_next_conduction_band_eV": 0.23, "hole_mass_mₑ": 0.59, "hole_masses_by_direction_mₑ": {"along c": 0.57, "along a": 0.59, "along b": 0.59}, "hole_density_of_states_mass_mₑ": 0.57, "effective_density_of_valence_states_at_300_K_per_cm3": 1.1e+19, "valence_top_at": "Γ", "distance_to_the_next_valence_band_eV": 0.38}, "structure": {"cell": {"a": 9.553, "b": 9.552, "c": 4.262}, "sites": [["Ag", "4c", 0.25, 0.25, 0], ["Tb", "2a", 0, 0, 0.2108], ["Er", "2b", 0, 0.5, 0.7845], ["Se", "4d", 0.204, 0, 0.7191], ["Se", "4e", 0, 0.3005, 0.2757]], "relaxed_in": "r²SCAN", "starting_structure": "a calculated one from the Open Quantum Materials Database"}, "ground_state": {"method": "r²SCAN", "program": "our DFT code", "energy_above_hull_meV_per_atom": 0, "magnetic_order_without_4f_moments": "none"}, "run_times": {"this_property": ["Our DFT code, r²SCAN single point with band energies, 2 runs (8 atoms, 48 k-points): 23 s (bands at 52 k-points) and 50 s (bands at 51 k-points) on 4 vCPUs (Intel Xeon).", "Our DFT code, r²SCAN single point with band energies, 4 runs (8 atoms, 48 k-points): from 9 s (bands at 192 k-points) to 26 s (bands at 163 k-points) on 16 vCPUs, summing to 72 s.", "BoltzTraP2, band interpolation and Boltzmann transport (8 atoms, 4 bands, 434 irreducible k-points): 25 s on 4 vCPUs (AMD EPYC).", "Together these used 26 vCPU-minutes."]}}